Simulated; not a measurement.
{"formula": "KMoO(PO4)Cl", "space_group": "P4/nmm", "property": "orbital make-up of the electronic states", "method": {"name": "r²SCAN+U (U = 2.7 eV on Mo), with Löwdin's projections of the states", "program": "our DFT code", "known_error": "In our tests on eleven compounds of Cr to Ni, VASP's U, which acts on other orbitals than our DFT code's, gave the d states 1 to 9 points more of the valence edge, in one made the lowest empty state another band's, and moved the d states' centre up by up to 0.4 eV and the anion's p down by up to 0.6 in the five where those were compared, while another choice of orbitals often changes a share by 10 to 60% of itself."}, "notes": ["Our DFT code projects the states on free atoms' orbitals, made orthogonal by Löwdin's method, and our own script averages over energy, so counts and shares are approximate.", "A shell's centre is the mean energy of the middle 80% of its filled states, over all its element's atoms, and its marks are the means around their 10% and 90% points. Its count includes its share of the bonds, so a formally empty shell has one too.", "What a shell has below the lowest energy that is counted, as in the 2s bands of N, O and F, is left out, so its count can be short.", "Energies are from the valence-band top, and states are counted down to −12 eV, or −17 for K 3p. A shell may have gaps between its marks, so its centre is a mean and needn't be a level. Weight in a distant band can pull a mark far out, and the centre too.", "The U lowers the filled states of the shell that it acts on and raises the empty ones, so these figures depend on its size.", "The shares of the highest filled and the lowest empty state are means over any states that are degenerate with them. Those within 0.3 eV can differ, since a flatter band nearby can outweigh that state.", "The rest of the states lies in shells that aren't named, such as most elements' outer s, or in no orbital, as between the atoms. Most metals' empty p shells aren't projected on, so their neighbours' counts and shares take in part of that weight.", "The remaining notes are on the crystal's structure and ground state.", "The gap in r²SCAN+U may be too narrow, but a U on Mo or W can also open a gap in a crystal that is really a metal.", "r²SCAN+U can choose the wrong magnetic order, or give one to a crystal that really has none.", "A U can give moments to a compound with one d electron that really has none, as it does the metal SrVO₃, and VO₂, whose ions really pair."], "caution": "The crystal's structure or ground state is in some doubt; see the notes after the results.", "structure": {"origin_choice": 2, "cell": {"a": 6.464, "c": 7.342}, "sites": [["K", "2a", 0.75, 0.25, 0], ["Mo", "2c", 0.25, 0.25, 0.4073], ["P", "2b", 0.75, 0.25, 0.5], ["O", "2c", 0.25, 0.25, 0.6332], ["O", "8i", 0.25, 0.5625, 0.3716], ["Cl", "2c", 0.25, 0.25, 0.0518]], "relaxed_in": "r²SCAN+U (U = 2.7 eV on Mo)", "starting_structure": "a calculated one from the Materials Project"}, "values": {"filled_shells": {"K 3p": {"electrons_per_atom": 6.0, "centre_eV": -12.07, "lower_mark_eV": -12.1, "upper_mark_eV": -12.0}, "Mo 4d": {"electrons_per_atom": 3.5, "centre_eV": -4.59, "lower_mark_eV": -7.3, "upper_mark_eV": -0.7}, "P 3p": {"electrons_per_atom": 1.0, "centre_eV": -6.26, "lower_mark_eV": -7.5, "upper_mark_eV": -3.3}, "O 2p": {"electrons_per_atom": 4.9, "centre_eV": -4.01, "lower_mark_eV": -7.3, "upper_mark_eV": -1.7}, "Cl 3p": {"electrons_per_atom": 5.6, "centre_eV": -1.67, "lower_mark_eV": -2.7, "upper_mark_eV": -1.4}}, "shares_within_0.3_eV_of_the_valence_band_top_percent": {"O 2p": 49, "Mo 4d": 46, "P 3p": 2, "Cl 3p": 1, "the rest": 3}, "shares_within_0.3_eV_of_the_conduction_band_bottom_percent": {"Mo 4d": 61, "O 2p": 31, "Cl 3p": 2, "P 3p": 1, "the rest": 6}, "shares_of_the_highest_filled_state_percent": {"O 2p": 52, "Mo 4d": 44, "P 3p": 1, "the rest": 2}, "shares_of_the_lowest_empty_state_percent": {"Mo 4d": 61, "O 2p": 28, "Cl 3p": 2, "P 3p": 1, "the rest": 7}}, "ground_state": {"method": "r²SCAN+U", "program": "our DFT code", "energy_above_hull_meV_per_atom": 0, "magnetic_order": "antiferromagnetic"}, "notes_on_the_results": {"notes": ["The highest energy at which K 3p holds most of the states is −12.00 eV, and the next band begins 2.30 eV above that.", "The remaining notes are on the crystal's structure and ground state.", "The electrons with a U may settle in several states, and this is the lowest that a search found in this cell."]}, "run_times": {"this_property": ["Our DFT code, r²SCAN+U single point with density of states (36 atoms, 4×4×4 k-mesh, 8×8×8 k-mesh for the density of states, spin-polarised): 2.0 min on 16 vCPUs (AMD EPYC)."]}}